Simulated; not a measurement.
{"material": "amorphous SiO₂/largely crystalline HfO₂ with an oxide layer of 50% Ca and 50% Pb", "family": "dipole layers between amorphous silica and largely crystalline hafnia", "design": {"dopant": "Ca", "codopant": "Pb", "share": 50}, "added_cations_1e14_per_cm2": {"Ca": 3.63, "Pb": 3.63}, "method": "Learned potentials made this structure. NEP89 quenched the two films, and PET-MAD relaxed them, and then, with every mass set to 25 u, melted the middle of the stack at 5000 K, held it at 3200 K for 4.5 ps, cooled it to 1400 K in 9 ps and then to 100 K, and relaxed it. r²SCAN at 500 eV (PAW, Γ point, dipole correction) then relaxed it for up to 12 steps, towards 0.12 eV/Å. Atoms tagged 0 stayed where the potentials put them, and those tagged 2 moved as one body. The undoped stacks' and crystalline oxides' values were calculated beforehand in the DFT code, with the same PAW files. A threshold shift is the vacuum step of a blank, which is the same stack with a layer of HfO₂, less this stack's.", "check_against_measurements": "This method missed its check: for six elements, differences between mean shifts were 0.32 V off, where 0.25 was allowed and predicting no change gives 0.44. That supports a large change's direction, and not its size. The other quantities are unchecked. No measured shift was compared for Ca. No measured shift was compared for Pb.", "limits": "There is no silicon channel, gate metal or fixed charge, and the layer was put at the interface by hand. The potentials have no explicit long-range electrostatics. PET-MAD's energies favour large dipoles more than r²SCAN's do, so it probably exaggerates differences between layers. The slab's free faces can set its gap. The melt's height is fixed by an assumed volume for each oxide, which the added thickness mostly repeats.", "note": "This is one small glass. Its step scatters from glass to glass by 0.6 to 1.2 V, depending on the layer, so only the mean of many is a prediction. A state's shares are as the DFT code divides it among the atoms, and another division would give other shares.", "zero_of_the_shifts": "The blank only adds HfO₂ to HfO₂, which should shift nothing, yet its vacuum step lies 0.26 ± 0.05 V from that of the stack with no layer, for an unknown cause. So the zero of these shifts is unsure by about that much, and those from the blank were mostly more negative than the measured ones.", "threshold_shift_of_all_cells_V": {"mean": -0.841, "standard_error": 0.073, "cells": 128, "mean_from_the_stack_with_no_layer": -0.576}, "r2SCAN": {"vacuum_step_hafnia_less_silica_eV": -0.653, "slab_gap_eV": 3.6, "highest_filled_state_shares": {"Si": 0.0, "O": 0.84, "Hf": 0.05, "Ca": 0.0, "Pb": 0.11}, "lowest_empty_state_shares": {"Si": 0.02, "O": 0.42, "Hf": 0.02, "Ca": 0.02, "Pb": 0.53}, "threshold_shift_V": -1.429, "largest_force_left_eV_per_angstrom": 0.801, "dopants": {"Ca": {"effective_coordination_number": 4.98, "oxygen_bond_angstrom": 2.355, "share_of_its_oxygens_on_Si": 0.71, "share_of_its_oxygens_on_Hf": 0.53}, "Pb": {"effective_coordination_number": 3.84, "oxygen_bond_angstrom": 2.439, "share_of_its_oxygens_on_Si": 0.5, "share_of_its_oxygens_on_Hf": 0.67}}, "Si_O_Si_bridges": 40, "oxygens_on_one_Si": 16, "O_O_bonds": 0}, "structure_from_the_learned_potentials": {"cell_angstrom": [10.5, 10.5, 29.0], "elements": "Si Si Si O O Si O Si O O O O O Si O Si O Si O O O Si O O Si O O O O O Si Si Si O Si Si O Si O O O O Si O Si O O O O O Si Si O O O Si Si O O O Si O O Si O O O O O O O O Hf O O O Hf O O O O O O O O O O O Hf Hf O O O O Hf O Hf Hf Hf Hf Hf O O O O Hf O Hf O Hf Hf O O O O Hf O O Hf O Hf Hf Hf O O Hf Hf O Hf Hf O O O O Hf O O O O O O O O O O Ca O Pb Pb Pb Ca O Ca O Ca O O O Pb O", "tags": "1000001001111010101000100000111111001100000110100011111111101111011010001222122122122221111112211121212112121222112111222112211122122121112212211111111111111111", "positions_angstrom": [[4.698, 5.761, 11.775], [4.351, 6.326, 8.795], [2.448, 8.462, 7.946], [2.838, 4.144, 6.106], [7.627, 9.33, 5.248], [5.653, 1.527, 7.695], [5.109, 0.774, 9.041], [7.677, 0.293, 5.942], [6.146, 0.677, 6.376], [0.054, 4.276, 12.796], [8.17, 7.9, 12.43], [3.996, 6.125, 10.342], [4.393, 1.46, 14.267], [7.079, 5.138, 6.048], [10.454, 9.149, 13.361], [1.261, 4.443, 6.356], [1.729, 3.47, 10.366], [0.442, 7.311, 6.296], [3.871, 9.555, 10.928], [1.574, 8.473, 6.562], [0.241, 3.421, 5.554], [9.214, 2.897, 5.871], [5.074, 4.241, 12.048], [8.537, 1.519, 5.212], [8.112, 7.9, 5.878], [5.745, 7.101, 8.636], [7.882, 7.853, 7.499], [10.353, 6.924, 7.747], [9.773, 4.145, 10.149], [2.545, 8.595, 14.014], [0.244, 7.338, 9.349], [9.327, 1.237, 11.26], [7.658, 6.661, 11.54], [1.018, 6.015, 9.964], [7.291, 6.694, 8.488], [4.309, 4.074, 6.784], [8.64, 0.018, 12.07], [8.876, 9.218, 13.046], [3.362, 9.729, 8.294], [4.557, 2.524, 7.096], [8.149, 4.062, 5.486], [8.451, 0.153, 7.36], [8.473, 1.536, 8.229], [10.027, 8.063, 10.554], [3.808, 0.01, 9.644], [7.405, 5.312, 7.64], [1.469, 8.439, 9.215], [3.285, 7.091, 7.86], [7.002, 2.208, 8.298], [9.685, 7.836, 5.444], [2.847, 1.906, 14.113], [9.369, 4.137, 11.731], [7.94, 6.633, 9.943], [3.722, 6.45, 12.839], [7.508, 0.985, 15.881], [8.345, 10.084, 15.946], [0.15, 6.247, 16.627], [9.011, 1.177, 9.699], [0.465, 1.203, 11.414], [4.376, 4.826, 8.219], [1.876, 2.039, 11.09], [6.052, 6.746, 11.81], [2.59, 2.262, 12.512], [0.761, 4.481, 9.555], [0.984, 4.418, 7.975], [2.648, 1.098, 10.047], [0.577, 7.598, 15.878], [9.368, 2.627, 7.469], [8.73, 2.611, 11.935], [7.318, 6.586, 5.314], [1.026, 5.926, 5.718], [5.529, 4.662, 5.858], [3.49, 9.227, 18.632], [3.746, 6.418, 21.966], [6.234, 1.171, 23.725], [3.746, 9.917, 21.968], [7.384, 2.791, 16.773], [6.276, 6.418, 21.768], [1.029, 6.414, 21.789], [5.209, 8.563, 14.943], [6.233, 4.669, 23.722], [3.434, 1.164, 23.786], [8.084, 9.417, 14.454], [8.673, 8.166, 23.788], [0.988, 4.664, 23.745], [6.233, 8.174, 23.718], [9.003, 2.911, 21.974], [5.415, 2.418, 16.987], [6.692, 9.768, 19.63], [1.077, 9.484, 15.117], [5.069, 8.329, 20.077], [2.18, 2.666, 17.848], [3.085, 5.845, 15.511], [6.275, 9.925, 21.764], [2.285, 6.415, 23.369], [2.5, 3.297, 14.914], [4.912, 6.444, 19.135], [2.5, 4.328, 16.748], [10.121, 1.162, 22.268], [8.765, 2.725, 19.568], [7.526, 9.916, 23.353], [5.182, 10.218, 18.307], [1.03, 9.916, 21.788], [9.209, 2.659, 17.655], [4.066, 1.789, 19.88], [2.285, 2.913, 23.368], [1.279, 5.758, 17.74], [10.118, 4.662, 22.271], [1.778, 0.788, 14.575], [7.526, 6.415, 23.355], [2.285, 9.915, 23.369], [9.002, 9.914, 21.972], [2.891, 7.347, 19.366], [7.72, 0.963, 19.647], [6.278, 2.914, 21.766], [2.037, 2.226, 19.754], [7.58, 9.188, 17.064], [7.019, 3.487, 18.754], [7.526, 2.912, 23.355], [3.433, 8.165, 23.785], [4.864, 4.667, 22.249], [3.554, 7.745, 15.629], [8.647, 6.53, 19.409], [1.03, 2.909, 21.786], [3.749, 2.916, 21.97], [1.456, 6.094, 19.762], [5.009, 3.191, 18.831], [6.8, 6.359, 18.556], [4.863, 8.169, 22.247], [4.866, 1.167, 22.248], [2.114, 4.272, 19.937], [0.989, 8.166, 23.746], [8.672, 4.662, 23.786], [0.394, 4.953, 15.634], [10.119, 8.165, 22.271], [7.69, 3.796, 15.131], [10.44, 1.534, 20.06], [8.016, 8.378, 19.847], [0.99, 1.167, 23.746], [8.676, 1.162, 23.787], [2.123, 0.032, 19.213], [9.003, 6.414, 21.976], [3.432, 4.666, 23.784], [4.612, 7.563, 17.408], [4.952, 4.729, 20.182], [5.229, 0.271, 16.083], [4.147, 4.784, 17.815], [6.186, 2.814, 13.297], [10.408, 9.934, 18.965], [9.983, 3.066, 14.827], [1.972, 5.262, 13.624], [2.658, 9.275, 16.701], [1.368, 9.092, 11.51], [10.424, 7.52, 19.846], [4.646, 8.578, 12.757], [8.207, 5.224, 12.059], [9.581, 4.724, 20.071], [9.259, 6.374, 17.455], [6.858, 7.188, 16.286], [9.935, 10.268, 16.137]]}, "structure_after_r2SCAN": {"cell_angstrom": [10.5, 10.5, 29.0], "elements": "Si Si Si O O Si O Si O O O O O Si O Si O Si O O O Si O O Si O O O O O Si Si Si O Si Si O Si O O O O Si O Si O O O O O Si Si O O O Si Si O O O Si O O Si O O O O O O O O Hf O O O Hf O O O O O O O O O O O Hf Hf O O O O Hf O Hf Hf Hf Hf Hf O O O O Hf O Hf O Hf Hf O O O O Hf O O Hf O Hf Hf Hf O O Hf Hf O Hf Hf O O O O Hf O O O O O O O O O O Ca O Pb Pb Pb Ca O Ca O Ca O O O Pb O", "tags": "1000001001111010101000100000111111001100000110100011111111101111011010001222122122122221111112211121212112121222112111222112211122122121112212211111111111111111", "positions_angstrom": [[4.567, 6.131, 11.848], [4.351, 6.326, 8.795], [2.448, 8.462, 7.946], [2.838, 4.144, 6.106], [7.627, 9.33, 5.248], [5.653, 1.527, 7.695], [5.092, 0.802, 9.038], [7.677, 0.293, 5.942], [6.146, 0.677, 6.376], [0.014, 4.188, 12.638], [8.327, 7.683, 12.426], [3.938, 6.229, 10.34], [4.238, 1.021, 13.931], [7.079, 5.138, 6.048], [10.487, 9.116, 13.27], [1.261, 4.443, 6.356], [1.618, 3.571, 10.407], [0.442, 7.311, 6.296], [3.669, 9.817, 10.912], [1.574, 8.473, 6.562], [0.241, 3.421, 5.554], [9.214, 2.897, 5.871], [4.508, 4.625, 12.428], [8.537, 1.519, 5.212], [8.112, 7.9, 5.878], [5.745, 7.101, 8.636], [7.882, 7.853, 7.499], [10.353, 6.924, 7.747], [9.635, 4.061, 10.046], [2.56, 9.023, 13.788], [0.182, 7.406, 9.339], [9.299, 1.126, 11.229], [7.652, 6.558, 11.518], [0.8, 6.028, 10.02], [7.291, 6.694, 8.488], [4.309, 4.074, 6.784], [8.601, -0.106, 12.006], [8.924, 9.089, 12.953], [3.362, 9.729, 8.294], [4.557, 2.524, 7.096], [8.149, 4.062, 5.486], [8.451, 0.153, 7.36], [8.473, 1.536, 8.229], [9.953, 8.244, 10.444], [3.69, 0.157, 9.561], [7.405, 5.312, 7.64], [1.523, 8.367, 9.24], [3.285, 7.091, 7.86], [7.002, 2.208, 8.298], [9.685, 7.836, 5.444], [2.792, 1.774, 13.914], [9.281, 4.01, 11.651], [7.961, 6.582, 9.929], [3.633, 7.093, 12.74], [7.423, 0.929, 15.603], [8.273, 10.051, 15.794], [0.166, 6.206, 16.273], [8.973, 1.106, 9.674], [0.434, 1.184, 11.318], [4.376, 4.826, 8.219], [1.786, 2.051, 10.939], [6.07, 6.798, 11.769], [2.578, 2.197, 12.326], [0.624, 4.503, 9.533], [0.984, 4.418, 7.975], [2.562, 1.322, 9.728], [0.632, 7.595, 15.611], [9.368, 2.627, 7.469], [8.663, 2.488, 11.899], [7.318, 6.586, 5.314], [1.026, 5.926, 5.718], [5.529, 4.662, 5.858], [3.442, 9.131, 18.302], [3.619, 6.328, 21.574], [6.106, 1.081, 23.333], [3.619, 9.827, 21.575], [7.201, 2.762, 16.409], [6.148, 6.328, 21.376], [0.901, 6.324, 21.397], [5.247, 8.592, 14.705], [6.105, 4.579, 23.33], [3.306, 1.074, 23.393], [8.095, 9.274, 14.349], [8.546, 8.075, 23.396], [0.86, 4.574, 23.353], [6.106, 8.084, 23.326], [8.875, 2.821, 21.581], [5.271, 2.331, 16.646], [6.682, 9.647, 19.227], [1.065, 9.561, 15.021], [5.021, 8.228, 19.681], [2.175, 2.61, 17.478], [3.027, 5.809, 15.099], [6.148, 9.834, 21.372], [2.158, 6.325, 22.976], [2.742, 3.229, 14.664], [4.882, 6.363, 18.72], [2.534, 4.313, 16.418], [9.993, 1.072, 21.876], [8.691, 2.644, 19.153], [7.399, 9.826, 22.961], [5.103, 10.163, 18.025], [0.902, 9.826, 21.395], [9.085, 2.703, 17.216], [3.971, 1.674, 19.541], [2.157, 2.823, 22.976], [1.266, 5.698, 17.396], [9.99, 4.572, 21.879], [1.461, 0.993, 14.474], [7.398, 6.325, 22.963], [2.157, 9.825, 22.977], [8.875, 9.823, 21.579], [2.855, 7.258, 19.016], [7.697, 0.854, 19.254], [6.15, 2.824, 21.373], [1.945, 2.118, 19.36], [7.492, 9.177, 16.926], [6.896, 3.367, 18.417], [7.398, 2.822, 22.962], [3.306, 8.075, 23.392], [4.737, 4.577, 21.857], [3.527, 7.712, 15.129], [8.608, 6.422, 19.018], [0.903, 2.819, 21.394], [3.621, 2.826, 21.577], [1.438, 6.009, 19.415], [4.901, 3.092, 18.514], [6.766, 6.262, 18.137], [4.736, 8.079, 21.855], [4.738, 1.077, 21.856], [2.039, 4.169, 19.554], [0.862, 8.076, 23.353], [8.544, 4.572, 23.394], [0.402, 4.918, 15.279], [9.991, 8.075, 21.878], [7.33, 3.776, 14.755], [10.364, 1.482, 19.627], [7.944, 8.213, 19.58], [0.862, 1.076, 23.353], [8.548, 1.071, 23.395], [2.038, -0.063, 18.824], [8.876, 6.324, 21.584], [3.305, 4.576, 23.391], [4.519, 7.465, 16.99], [4.832, 4.661, 19.799], [5.138, 0.178, 15.869], [4.171, 4.732, 17.429], [5.986, 2.986, 13.035], [10.332, 9.807, 18.668], [10.0, 2.96, 14.724], [2.236, 4.881, 13.164], [2.687, 9.247, 16.37], [1.578, 8.795, 11.635], [10.377, 7.391, 19.42], [4.751, 9.252, 12.692], [8.05, 5.045, 11.974], [9.472, 4.61, 19.687], [9.24, 6.319, 17.045], [6.823, 7.143, 15.932], [9.856, 10.273, 16.038]]}, "run_times": ["melt and quench of 2 cells with the learned potential PET-MAD, 64 runs (160 atoms): 2,418 to 5,605 s each on 4 vCPUs (AMD EPYC, Intel Xeon).", "r²SCAN relaxation, 128 runs (160 atoms): 101 to 1,026 s each on 16 vCPUs (AMD EPYC, Intel Xeon).", "HSE06 single point, 4 runs (160 atoms): 413 to 654 s each on 16 vCPUs (AMD EPYC)."]}